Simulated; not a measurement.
{"formula": "Ta4W3Pt", "space_group": "Pmmm", "property": "relaxed structure and formation energy", "method": {"name": "r²SCAN", "program": "dft", "known_error": "On alloys and other crystals with few anions or none in our tests, it missed measured formation enthalpies by 0.05 eV per atom and volumes by 1.5% on average. Its competing phases and elements may have used any of our builds. Put on one zero, their energies agreed within 0.13 meV per atom in nine of ten, but about one magnetic run in fifty ended in another state."}, "notes": ["A learned potential took the relaxation's first steps, and DFT finished it. No distortion of lower symmetry was looked for, except any that an order of spins or orbitals brings, so the crystal may be unstable against one.", "The values with spin–orbit coupling rest on a further run, with no atom moved. All the others leave it out.", "The hull is built from a list of measured and predicted phases of these elements, in the same method. Most of those were relaxed by a learned potential and then loosely by DFT, which in a few left the potential's cell as it was.", "In our tests the cohesive energies of 22 transition metals missed by 0.4 eV per atom on average, and a compound carries its elements' errors in proportion.", "The states at the Fermi level are averaged over about 0.1 eV.", "A label such as Ta1 counts that element's sites, in the structure's order.", "The formation energy is relative to bcc Ta, bcc W and fcc Pt.", "Our list of phases has no other structure of this formula, so none was compared."], "structure": {"cell": {"a": 3.266, "b": 4.553, "c": 9.01}, "sites": [["Ta", "1a", 0, 0, 0], ["Ta", "1c", 0, 0, 0.5], ["Ta", "2r", 0, 0.5, 0.2461], ["W", "1f", 0.5, 0.5, 0], ["W", "2s", 0.5, 0, 0.2558], ["Pt", "1h", 0.5, 0.5, 0.5]], "relaxed_in": "r²SCAN", "before_relaxation": {"source": "a calculated one from the Alexandria database", "space_group": "Pmmm", "cell": {"a": 3.274, "b": 4.582, "c": 9.069}, "sites": [["Ta", "1a", 0, 0, 0], ["Ta", "1c", 0, 0, 0.5], ["Ta", "2r", 0, 0.5, 0.2458], ["W", "1f", 0.5, 0.5, 0], ["W", "2s", 0.5, 0, 0.2556], ["Pt", "1h", 0.5, 0.5, 0.5]]}}, "values": {"formation_energy_eV_per_atom": -0.232, "energy_above_hull_meV_per_atom": 50, "cohesive_energy_eV_per_atom": 7.91, "band_gap_eV": 0.0, "states_at_fermi_level_per_eV_per_atom": 0.56, "unenhanced_sommerfeld_coefficient_mJ_per_K2_per_mol_of_atoms": 1.33, "density_g_per_cm3": 18.22, "volume_Å3_per_atom": 16.75, "magnetic_order": "none", "formation_energy_with_spin_orbit_eV_per_atom": -0.233, "band_gap_with_spin_orbit_eV": 0.0, "states_at_fermi_level_with_spin_orbit_per_eV_per_atom": 0.52, "dimensions_of_bonding": 3, "is_polar": false, "nearest_neighbours_Å": {"Ta–W": 2.74, "Ta–Pt": 2.8}, "neighbours": {"Ta1": "8 W (4 at 2.80 and 4 at 2.82 Å) and 6 Ta (4 at 3.18 and 2 at 3.27 Å)", "Ta2": "4 W at 2.74 Å, 4 Pt at 2.80 Å and 6 Ta (4 at 3.23 and 2 at 3.27 Å)", "Ta3": "6 W (2 at 2.75 and 4 at 2.80 Å), 2 Pt at 2.81 Å and 6 Ta (2 at 3.18, 2 at 3.23 and 2 at 3.27 Å)", "W1": "8 Ta (4 at 2.75 and 4 at 2.80 Å) and 6 W (4 at 3.24 and 2 at 3.27 Å)", "W2": "8 Ta (2 at 2.74, 4 at 2.80 and 2 at 2.82 Å), 2 Pt at 3.17 Å and 4 W (2 at 3.24 and 2 at 3.27 Å)", "Pt": "8 Ta (4 at 2.80 and 4 at 2.81 Å), 4 W at 3.17 Å and 2 Pt at 3.27 Å"}, "lowest_mixture_of_other_formulas": [{"formula": "TaW2", "space_group": "I4/mmm", "share_of_atoms": 0.562, "formation_energy_eV_per_atom": -0.119, "structure_is_from": "OQMD"}, {"formula": "Ta3Pt", "space_group": "Pm-3n", "share_of_atoms": 0.375, "formation_energy_eV_per_atom": -0.46, "structure_is_by_analogy": true}, {"formula": "TaPt", "space_group": "P4/mmm", "share_of_atoms": 0.062, "formation_energy_eV_per_atom": -0.69, "structure_is_by_analogy": true}], "energy_above_that_mixture_meV_per_atom": 50}, "notes_on_the_results": {"notes": ["No lower state came from starting with parallel spins."]}, "run_times": {"relaxation_and_ground_state": ["The learned potential PET-MAD, first guess at the structure, which DFT may not use (8 atoms): 12 s on 4 vCPUs (AMD EPYC).", "r²SCAN single point, 5 runs (8 atoms): from 10 s (240 k-points, light settings) to 22 s (616 k-points) on 4 vCPUs (AMD EPYC), summing to 77 s.", "r²SCAN relaxation, 2 runs (8 atoms): 10 s (288 k-points, 5 steps) and 11 s (616 k-points, 4 steps) on 16 vCPUs (AMD EPYC).", "r²SCAN single point with band energies (8 atoms, 324 k-points, bands at 269 k-points): 12 s on 16 vCPUs (AMD EPYC).", "r²SCAN single point with density of states (8 atoms, 180 k-points, 1,440-point k-mesh for the density of states): 9 s on 16 vCPUs (AMD EPYC).", "r²SCAN+SOC single point with density of states (8 atoms, 180 k-points, 1,440-point k-mesh for the density of states): 24 s on 16 vCPUs (AMD EPYC).", "Together these used 24 vCPU-minutes."]}}